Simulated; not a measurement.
{"formula": "Zr4NiSi4", "space_group": "C2/m", "property": "Bader charges", "method": {"name": "r²SCAN, with Bader's analysis of the density", "program": "our DFT code", "known_error": "In our tests on over 100 crystals, our DFT code's and VASP's mean charges of an element differed by 0.01 e in the median, and by about 0.3 e at most, in perchlorates, where our DFT code's match a calculation with all the electrons."}, "notes": ["Sites are numbered by element in the order of the structure's list, and are given only where an element's atoms differ by 0.05 e or more.", "A Bader charge is not an oxidation state: in a salt it's usually smaller, and in an alloy it also counts how the atoms share the space.", "Our own script averages the atoms' charges, and gives any maximum of the density on a bond between two like atoms of a non-metal or metalloid to those atoms.", "Electrons between the atoms, as in an electride, count as an atom's unless the density has a maximum there."], "structure": {"cell": {"a": 9.854, "b": 3.734, "c": 8.625, "beta": 108.74}, "sites": [["Zr", "4i", 0.1101, 0, 0.3801], ["Zr", "4i", 0.2433, 0, 0.8447], ["Ni", "2a", 0, 0, 0], ["Si", "4i", 0.3898, 0, 0.3847], ["Si", "4i", 0.4674, 0, 0.1418]], "relaxed_in": "r²SCAN", "starting_structure": "a calculated one from the Open Quantum Materials Database"}, "values": {"mean_charges_e": {"Zr": 1.38, "Ni": -0.85, "Si": -1.16}, "charges_of_unlike_sites_e": {"Si1": -1.39, "Si2": -0.94}, "mean_basin_volumes_Å3": {"Zr": 14.9, "Ni": 15.2, "Si": 18.9}}, "ground_state": {"method": "r²SCAN", "program": "our DFT code", "energy_above_hull_meV_per_atom": 7, "magnetic_order": "none"}, "run_times": {"this_property": ["Our DFT code, r²SCAN single point with Bader charges (9 atoms, 675 k-points): 13 s on 16 vCPUs (AMD EPYC)."]}}